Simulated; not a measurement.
{"material": "ZrNi2Si2", "structure_type": "ThCr2Si2 type", "space_group": "I4/mmm (139)", "method": "Plane-wave PAW DFT, on a perfect, fully ordered crystal. r²SCAN, PBEsol and RPBE each relaxed it at 0 K within its space group, and searched its primitive cell for a lower electronic or magnetic state. Each keeps its own lattice. The main method is r²SCAN, whose lattice and moments any further method takes, with no such search. Spin–orbit coupling is left out unless it's named. The linearised Boltzmann equation was solved with harmonic phonons and their couplings from density-functional perturbation theory. It leaves out thermal expansion, anharmonicity, defects, and scattering by other electrons or by spins. A mean resistivity is that of the mean conductivity. A mean free path is the Fermi surface's ρλ over the resistivity, unless it's weighted by the current.", "lab_check": "This method missed its lab check. At room temperature the main method differed from the measured phonon-limited resistivities of 10 compounds by a factor of 1.6 on average (7 too low). Studies of one compound can differ by 70%. It differed from 16 less certain values, most of which include defects' resistance, by a factor of 1.9 on average (15 too low).", "conventional_cell_by_method": {"r²SCAN": {"a_A": 3.749, "c_A": 9.6481}, "PBEsol": {"a_A": 3.7296, "c_A": 9.6383}, "RPBE": {"a_A": 3.7946, "c_A": 9.8017}}, "primitive_cell_in_r²SCAN": {"vectors_A": [[-1.8745, 1.8745, 4.8241], [1.8745, -1.8745, 4.8241], [1.8745, 1.8745, -4.8241]], "fractional_sites": [["Zr", 0.0, 0.0, 0.0], ["Si", 0.6206, 0.6206, 0.0], ["Si", 0.3794, 0.3794, 0.0], ["Ni", 0.75, 0.25, 0.5], ["Ni", 0.25, 0.75, 0.5]]}, "by_method": {"r²SCAN": {"resistivity_uohm_cm": {"295 K": {"along a": 15.8, "along c": 8.58, "mean": 12.4}, "373 K": {"along a": 20.6, "along c": 11.2, "mean": 16.1}, "673 K": {"along a": 38.8, "along c": 21.0, "mean": 30.3}}, "at_295_K": {"mean_free_path_nm": {"along a": 7.38, "along c": 8.4}, "current_weighted_mean_free_path_nm": {"along a": 8.4, "along c": 9.27}}, "on_the_0_K_Fermi_surface": {"electron_phonon_coupling": 0.299, "transport_coupling": {"along a": 0.326, "along c": 0.334}, "log_mean_phonon_meV": 21.5, "squared_plasma_energy_eV2": {"along a": 21.8, "along c": 41.9}}}, "PBEsol": {"resistivity_uohm_cm": {"295 K": {"along a": 15.3, "along c": 8.53, "mean": 12.1}, "373 K": {"along a": 19.9, "along c": 11.1, "mean": 15.8}, "673 K": {"along a": 37.4, "along c": 21.0, "mean": 29.7}}, "at_295_K": {"mean_free_path_nm": {"along a": 7.48, "along c": 8.43}, "current_weighted_mean_free_path_nm": {"along a": 8.53, "along c": 9.34}}, "on_the_0_K_Fermi_surface": {"electron_phonon_coupling": 0.282, "transport_coupling": {"along a": 0.306, "along c": 0.316}, "log_mean_phonon_meV": 21.4, "squared_plasma_energy_eV2": {"along a": 21.2, "along c": 39.9}}}, "RPBE": {"resistivity_uohm_cm": {"295 K": {"along a": 17.1, "along c": 9.35, "mean": 13.4}, "373 K": {"along a": 22.2, "along c": 12.2, "mean": 17.4}, "673 K": {"along a": 41.6, "along c": 22.9, "mean": 32.7}}, "at_295_K": {"mean_free_path_nm": {"along a": 7.0, "along c": 7.94}, "current_weighted_mean_free_path_nm": {"along a": 7.92, "along c": 8.71}}, "on_the_0_K_Fermi_surface": {"electron_phonon_coupling": 0.287, "transport_coupling": {"along a": 0.311, "along c": 0.322}, "log_mean_phonon_meV": 20.3, "squared_plasma_energy_eV2": {"along a": 19.5, "along c": 37.5}}}, "r²SCAN with spin–orbit coupling": {"resistivity_uohm_cm": {"295 K": {"along a": 15.9, "along c": 8.65, "mean": 12.4}, "373 K": {"along a": 20.8, "along c": 11.3, "mean": 16.2}, "673 K": {"along a": 39.0, "along c": 21.2, "mean": 30.5}}, "at_295_K": {"mean_free_path_nm": {"along a": 7.35, "along c": 8.38}, "current_weighted_mean_free_path_nm": {"along a": 8.36, "along c": 9.24}}, "on_the_0_K_Fermi_surface": {"electron_phonon_coupling": 0.299, "transport_coupling": {"along a": 0.325, "along c": 0.334}, "log_mean_phonon_meV": 21.5, "squared_plasma_energy_eV2": {"along a": 21.7, "along c": 41.6}}}}, "mean_resistivity_at_295_K": {"range_across_methods_as_percent_of_their_mean": 10.0, "over_copper's_in_the_same_functional": {"r²SCAN": 7.45, "PBEsol": 7.45, "RPBE": 7.18, "r²SCAN with spin–orbit coupling": 7.5}}, "convergence_in_r²SCAN_at_295_K": {"meshes": {"electrons": [20, 20, 20], "phonons": [4, 4, 4], "scattering": [16, 16, 16]}, "compared_with": "only a scattering mesh of half the divisions", "largest_change_of_the_resistivity_along_an_axis_percent": -0.4}, "run_times": ["r²SCAN relaxation of the crystal, with a search for lower electronic states, in the DFT code (5 atoms): 252 s on 32 vCPUs (AMD EPYC).", "PBEsol relaxation of the crystal, with a search for lower electronic states, in the DFT code (5 atoms): 208 s on 32 vCPUs (Intel Xeon).", "RPBE relaxation of the crystal, with a search for lower electronic states, in the DFT code (5 atoms): 502 s on 32 vCPUs (Intel Xeon).", "r²SCAN phonons and phonon-limited resistivity, in the DFT code (5 atoms): 107 s on one H100.", "PBEsol phonons and phonon-limited resistivity, in the DFT code, 2 runs (5 atoms): 582 to 644 s each on 32 vCPUs (AMD EPYC).", "RPBE phonons and phonon-limited resistivity, in the DFT code, 2 runs (5 atoms): 483 to 670 s each on 32 vCPUs (AMD EPYC).", "r²SCAN with spin–orbit coupling phonons and phonon-limited resistivity, in the DFT code, 2 runs (5 atoms): 372 to 382 s each on one H100.", "r²SCAN phonons and phonon-limited resistivity, in the DFT code (5 atoms): 969 s on 32 vCPUs (AMD EPYC)."]}